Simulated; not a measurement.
{"formula": "K2CaTa2O7", "space_group": "I4/mmm", "property": "refractive index and optical absorption", "method": {"name": "r²SCAN by independent particles, moved to HSE06's gap, without excitons, local fields, phonons or spin–orbit coupling", "program": "dft", "known_error": "In our tests on 54 crystals with direct gaps over 1.2 eV, it missed the refractive index measured below the gap by 3% on average, while Abbe numbers were about a quarter too high, and absorption near the edge was often only half the measured."}, "notes": ["The onsets share the error of HSE06's gap. In our tests on 25 oxides of early transition metals to which it gave 2 to 4 eV, HSE06 missed the measured gap, mostly an edge of absorption, by 0.4 eV on average, and was usually too wide.", "The remaining notes are on the crystal's structure and ground state.", "The gap in r²SCAN is typically 20 to 30% too narrow, by our tests."], "caution": "Some of these results are doubtful; see the notes after them.", "values": {"refractive_index_at_long_wavelengths": 1.93, "electronic_permittivity": 3.72, "refractive_index_at_589_nm": 1.97, "refractive_index_at_589_nm_by_polarisation": {"across c": 1.95, "along c": 2.01}, "birefringence_at_long_wavelengths": 0.056, "birefringence_at_589_nm": 0.057, "abbe_number": 33, "onset_of_direct_absorption_at_1_per_μm_eV": 4.83, "onset_above_band_gap_eV": 1.23, "onset_of_direct_absorption_at_10_per_μm_eV": 5.47, "direct_absorption_at_589_nm_per_μm": 0, "efficiency_of_an_ideal_solar_cell_0.5_μm_thick_by_direct_absorption_percent": 0.0}, "structure": {"cell": {"a": 3.958, "c": 21.664}, "sites": [["K", "4e", 0, 0, 0.1932], ["Ca", "2a", 0, 0, 0], ["Ta", "4e", 0, 0, 0.4048], ["O", "2b", 0, 0, 0.5], ["O", "4e", 0, 0, 0.319], ["O", "8g", 0, 0.5, 0.0851]], "relaxed_in": "r²SCAN", "starting_structure": "a calculated one, made by putting other elements into a structure from the Materials Project or the Crystallography Open Database and relaxing it with the learned potential PET-OMat"}, "ground_state": {"method": "r²SCAN", "program": "dft", "energy_above_hull_meV_per_atom": 9, "magnetic_order": "none"}, "notes_on_the_results": {"notes": ["Every transition is moved up by 1.06 eV, which makes the least direct gap 4.11 eV, as in HSE06. The band gap in HSE06 is 3.60 eV, and without phonons nothing is absorbed between the two.", "The transition across r²SCAN's least direct gap, at Γ, is forbidden or nearly so: its Kane energy 2|p|²/m is under 0.01 eV. The first transition at that point whose mean Kane energy is 1 eV or more lies 0.73 eV higher.", "Direct absorption that is under 1 per μm, but can still matter in a thick piece, begins at the least direct gap of 4.11 eV.", "Some polarisation reaches 1 per μm at 4.82 eV, and at 5.77 eV all of them do, a spread of 0.95 eV. By axis, it is first reached at 4.82 eV across c and 5.77 eV along c.", "Up to 11 eV, the mean ε₂, smoothed by 0.1 eV, has peaks of 5.6 at 7.1 eV and 6.1 at 7.8 eV.", "Spin–orbit coupling, which is left out, narrows the least direct gap by 0.08 eV, and may move the onsets by as much."]}, "run_times": {"this_property": ["HSE06 single point with band energies (12 atoms, 64 k-points, bands at 3 k-points): 12 s on 16 vCPUs (AMD EPYC).", "r²SCAN single point with independent-particle optics (12 atoms, 100 k-points, 50-point k-mesh for the optics, 100 bands, k·p interpolation between the k-points): 59 s on 4 vCPUs (Intel Xeon).", "r²SCAN single point with independent-particle optics (12 atoms, 100 k-points, 1 k-point for the optics, 35 empty bands): 17 s on 4 vCPUs (Intel Xeon).", "Together these used 8.3 vCPU-minutes."]}}